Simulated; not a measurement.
{"formula": "Ca4TiN4", "space_group": "P-1", "property": "surface energy and band edges", "of": {"face": "(3 1 -2)", "termination": "CaN (out of Ca4TiN4), with Ca3TiN3 (out of Ca4TiN4) at 1.62 Å and Ca4TiN4 at 3.27 Å beneath it as cut"}, "method": {"name": "r²SCAN on a slab", "program": "dft"}, "notes": ["The cut isn't flat, but goes round some atoms.", "The slab is bare and stoichiometric. A learned potential (PET-OMat) chose its cut and starting positions, from which r²SCAN relaxed it, with its middle held.", "The remaining notes are on the crystal's structure and ground state.", "The gap in r²SCAN is typically 20 to 30% too narrow, by our tests."], "caution": "Some of these results are doubtful; see the notes after them.", "structure": {"cell": {"a": 5.972, "b": 6.009, "c": 8.957, "alpha": 71.69, "beta": 79.55, "gamma": 67.97}, "sites": [["Ca", "2i", 0.2287, 0.4204, 0.3231], ["Ca", "2i", 0.2358, 0.9543, 0.1063], ["Ca", "2i", 0.2611, 0.7703, 0.5189], ["Ca", "2i", 0.2706, 0.5191, 0.9274], ["Ti", "2i", 0.284, 0.1523, 0.7435], ["N", "2i", 0.0294, 0.2916, 0.8898], ["N", "2i", 0.1186, 0.1674, 0.5718], ["N", "2i", 0.482, 0.3649, 0.696], ["N", "2i", 0.487, 0.824, 0.8639]], "relaxed_in": "r²SCAN", "starting_structure": "a measured one from the Crystallography Open Database", "slab": {"atoms": 180, "thickness_A": 16.7, "surface_cell": {"a": 10.52, "b": 16.73, "gamma": 73.8}}}, "values": {"surface_energy_J_per_m2": null, "ionisation_energy_eV": null, "electron_affinity_eV": null}, "ground_state": {"method": "r²SCAN", "program": "dft", "energy_above_hull_meV_per_atom": 0, "magnetic_order": "none"}, "notes_on_the_results": {"notes": ["More than 3.5 Å below the face, neighbouring atoms move 0.5 Å against each other as the slab relaxes, so it may no longer be a piece of this crystal. So its figures are unreliable, and none is given as a value.", "The cut breaks 17.8 Ca–N (2.39 to 2.55 Å) bonds per nm², besides 3.6 Ca–N (3.31 Å) contacts, for the two new faces together."], "on_the_method": {"known_error": "None applies, since it gives no value."}}, "run_times": {"this_property": ["The learned potential PET-OMat, first guess at the structure, which DFT may not use (18 atoms): 11 s on 4 vCPUs (AMD EPYC).", "The learned potential PET-OMat, screening and relaxations of candidate slabs, 3 runs (at most 128 atoms): from 1.8 min (1 face) to 9.7 min (19 faces) on 16 vCPUs (AMD EPYC), summing to 16 min.", "r²SCAN relaxation in a fixed cell (54 atoms, 6 k-points, cell with vacuum, 6 steps): 1.7 min on 4 vCPUs (Intel Xeon 6975P-C).", "r²SCAN relaxation in a fixed cell, 5 runs (cell with vacuum): from 21 s (36 atoms, 9 k-points, 6 steps) to 2.8 min (180 atoms, 6 k-points, 6 steps) on 16 vCPUs, summing to 6.8 min.", "r²SCAN single point, 2 runs: 29 s (18 atoms, 120 k-points) and 2.1 min (54 atoms, 15 k-points, cell with vacuum) on 4 vCPUs (Intel Xeon).", "r²SCAN single point, 9 runs: from 7 s (36 atoms, 9 k-points, cell with vacuum) to 6.3 min (180 atoms, 6 k-points, cell with vacuum) on 16 vCPUs, summing to 12 min.", "r²SCAN single point with band energies, 3 runs (cell with vacuum): from 65 s (54 atoms, 25 k-points, bands at 29 k-points) to 3.9 min (180 atoms, 6 k-points, bands at 14 k-points) on 16 vCPUs, summing to 6.2 min.", "r²SCAN single point with band energies, 2 runs (18 atoms, bands at 1 k-point): 8 s (30 k-points) and 9 s (32 k-points) on 4 vCPUs (AMD EPYC).", "HSE06 single point (18 atoms, 32 k-points): 22 s on 16 vCPUs (AMD EPYC).", "HSE06 single point, 2 runs (cell with vacuum): 37 s (36 atoms, 9 k-points) and 2.3 min (54 atoms, 6 k-points) on 16 vCPUs.", "Together these used 12 vCPU-hours.", "These runs were for 3 cuts of its faces together."]}}